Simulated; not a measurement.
{"formula": "Zn(NH3)CO3", "space_group": "Pna2_1", "property": "Bader charges", "method": {"name": "r²SCAN+rVV10, with Bader's analysis of the density", "program": "our DFT code", "known_error": "In our tests on over 100 crystals, our DFT code's and VASP's mean charges of an element differed by 0.01 e in the median, and by about 0.3 e at most, in perchlorates, where our DFT code's match a calculation with all the electrons."}, "notes": ["A Bader charge is not an oxidation state: in a salt it's usually smaller, and in an alloy it also counts how the atoms share the space.", "Our own script averages the atoms' charges, and gives any maximum of the density on a bond between two like atoms of a non-metal or metalloid to those atoms.", "The remaining notes are on the crystal's structure and ground state.", "The gap in r²SCAN+rVV10 is typically 20 to 30% too narrow, by our tests."], "structure": {"cell": {"a": 9.197, "b": 7.544, "c": 5.256}, "sites": [["Zn", "4a", 0.1426, 0.1825, 0], ["C", "4a", 0.122, 0.8616, 0.2578], ["O", "4a", 0.0148, 0.1065, 0.7241], ["O", "4a", 0.1606, 0.7188, 0.3731], ["O", "4a", 0.218, 0.9687, 0.1745], ["N", "4a", 0.0607, 0.3455, 0.2605], ["H", "4a", 0.0446, 0.6304, 0.7112], ["H", "4a", 0.0612, 0.2818, 0.4321], ["H", "4a", 0.11, 0.4654, 0.2861]], "relaxed_in": "r²SCAN+rVV10", "starting_structure": "a calculated one from the Materials Project"}, "values": {"mean_charges_e": {"Zn": 1.33, "C": 2.37, "O": -1.29, "N": -1.21, "H": 0.45}, "mean_basin_volumes_Å3": {"Zn": 11.3, "C": 3.3, "O": 15.9, "N": 16.8, "H": 3.3}}, "ground_state": {"method": "r²SCAN+rVV10", "program": "our DFT code", "energy_above_hull_meV_per_atom": 3, "magnetic_order": "none"}, "notes_on_the_results": {"notes": ["The basins leave out 2% of the cell, where the density is under 0.001 electrons per bohr³."]}, "run_times": {"this_property": ["Our DFT code, r²SCAN+rVV10 single point with Bader charges (36 atoms, 120 k-points): 24 s on 16 vCPUs (AMD EPYC)."]}}